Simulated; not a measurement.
{"material": "amorphous SiO₂/largely crystalline HfO₂ with an oxide layer of 75% Nb and 25% Dy", "family": "dipole layers between amorphous silica and largely crystalline hafnia", "design": {"dopant": "Dy", "codopant": "Nb", "share": 75}, "added_cations_1e14_per_cm2": {"Dy": 1.81, "Nb": 5.44}, "method": "Learned potentials made this structure. NEP89 quenched the two films, and PET-MAD relaxed them, and then, with every mass set to 25 u, melted the middle of the stack at 5000 K, held it at 3200 K for 4.5 ps, cooled it to 1400 K in 9 ps and then to 100 K, and relaxed it. r²SCAN in our DFT code at 500 eV (PAW, Γ point, dipole correction) then relaxed it for up to 12 steps, towards 0.12 eV/Å. Atoms tagged 0 stayed where the potentials put them, and those tagged 2 moved as one body. The undoped stacks' and crystalline oxides' values were calculated beforehand in our DFT code, with the same PAW files. A threshold shift is the vacuum step of a blank, which is the same stack with a layer of HfO₂, less this stack's. The learned potential is poor for open 4f shells, so it melted Y in place of Dy, and only the DFT relaxation tells the two apart. There Dy is trivalent, with its 4f electrons held in the core, so their levels are left out of the gap.", "check_against_measurements": "This method missed its check: for six elements, differences between mean shifts were 0.32 V off, where 0.25 was allowed and predicting no change gives 0.44. That supports a large change's direction, and not its size. The other quantities are unchecked. Measured with Dy alone, in other stacks: about −0.25 V from a 1 nm cap, of which an unknown share reached the interface (Van Elshocht et al., Journal of Vacuum Science and Technology B 27, 209, 2009). No measured shift was compared for Nb.", "limits": "There is no silicon channel, gate metal or fixed charge, and the layer was put at the interface by hand. The potentials have no explicit long-range electrostatics. PET-MAD's energies favour large dipoles more than r²SCAN's do, so it probably exaggerates differences between layers. The slab's free faces can set its gap. The melt's height is fixed by an assumed volume for each oxide, which the added thickness mostly repeats.", "note": "This is one small glass. Its step scatters from glass to glass by 0.6 to 1.2 V, depending on the layer, so only the mean of many is a prediction. A state's shares are as our DFT code divides it among the atoms, and another division would give other shares.", "caution": "Some of these results are doubtful; see the notes after them.", "zero_of_the_shifts": "The blank only adds HfO₂ to HfO₂, which should shift nothing, yet its vacuum step lies 0.26 ± 0.05 V from that of the stack with no layer, for an unknown cause. So the zero of these shifts is unsure by about that much, and those from the blank were mostly more negative than the measured ones. This layer's mean shift is negative from the blank and positive from the stack with no layer, so the calculation doesn't show which way it moves a threshold.", "threshold_shift_of_all_cells_V": {"mean": -0.151, "standard_error": 0.07, "cells": 128, "mean_from_the_stack_with_no_layer": 0.113}, "r2SCAN": {"vacuum_step_hafnia_less_silica_eV": -1.478, "slab_gap_eV": 3.733, "highest_filled_state_shares": {"O": 0.95, "Si": 0.0, "Hf": 0.05, "Nb": 0.0, "Dy": 0.0}, "lowest_empty_state_shares": {"O": 0.34, "Si": 0.0, "Hf": 0.07, "Nb": 0.58, "Dy": 0.01}, "threshold_shift_V": -0.521, "largest_force_left_eV_per_angstrom": 0.095, "dopants": {"Dy": {"effective_coordination_number": 5.02, "oxygen_bond_angstrom": 2.265, "share_of_its_oxygens_on_Si": 0.44, "share_of_its_oxygens_on_Hf": 0.44}, "Nb": {"effective_coordination_number": 4.61, "oxygen_bond_angstrom": 1.913, "share_of_its_oxygens_on_Si": 0.16, "share_of_its_oxygens_on_Hf": 0.6}}, "Si_O_Si_bridges": 43, "oxygens_on_one_Si": 10, "O_O_bonds": 0}, "HSE06_on_that_structure": {"vacuum_step_hafnia_less_silica_eV": -1.577, "slab_gap_eV": 4.858}, "structure_from_the_learned_potentials": {"cell_angstrom": [10.5, 10.5, 30.0], "elements": "O O O O Si O O Si O O O Si O O Si O O Si O O O O O O O O O O Si O Si O Si O O Si O Si O O O O Si O Si O O Si O O Si Si Si O O Si O O O O O Si Si O Si Si O Si Si Si O O O O O O O O O O O Hf Hf O Hf Hf O O O O O O O O O O O O O Hf O Hf O Hf O O O Hf O O O O Hf O O O O O Hf O Hf O Hf Hf Hf Hf Hf Hf Hf Hf O O O Hf Hf O O Hf O O O Hf O Hf Nb O Dy O Nb O O O O Nb O O Nb O O O O Nb Dy O O O O O O Nb", "tags": "10111101010011110011001101001001100010001001010101010111000000010100100111211111222121211122212122222212121112221111221211211111212212222222111211111111111111111111111111", "positions_angstrom": [[1.085, 1.788, 10.265], [8.316, 8.392, 5.64], [5.539, 1.263, 12.771], [1.167, 4.847, 12.29], [1.182, 1.531, 11.885], [8.596, 4.756, 13.0], [6.318, 6.711, 5.461], [4.024, 0.931, 12.281], [1.421, 1.264, 5.715], [6.652, 0.572, 10.521], [6.534, 1.057, 6.14], [5.37, 5.598, 6.153], [5.023, 9.03, 10.36], [4.364, 5.044, 9.731], [8.953, 7.616, 11.02], [9.942, 8.194, 18.021], [9.181, 1.003, 5.781], [1.27, 0.757, 9.012], [8.147, 0.167, 12.852], [7.64, 2.548, 12.015], [0.269, 9.429, 5.916], [5.67, 9.144, 5.948], [8.198, 7.451, 12.402], [3.286, 7.409, 9.324], [2.613, 5.385, 7.756], [6.59, 4.846, 11.239], [7.86, 4.992, 8.317], [8.038, 2.604, 7.498], [5.025, 5.225, 11.207], [3.978, 0.631, 5.916], [2.709, 4.539, 6.372], [9.156, 6.341, 10.06], [3.926, 7.936, 10.715], [3.137, 3.019, 6.669], [5.168, 0.045, 8.213], [8.206, 8.943, 8.54], [1.323, 9.742, 9.623], [0.126, 0.5, 6.298], [1.202, 4.577, 5.779], [2.591, 0.856, 8.085], [2.753, 6.65, 13.898], [9.595, 8.329, 7.961], [6.825, 8.054, 6.222], [4.713, 6.808, 11.56], [2.78, 1.459, 6.584], [4.073, 0.846, 10.626], [8.992, 4.563, 5.978], [7.992, 4.073, 11.659], [10.44, 6.802, 5.987], [0.059, 1.994, 12.948], [10.389, 5.257, 6.46], [1.148, 9.117, 11.085], [3.793, 6.082, 8.596], [10.488, 8.089, 11.332], [9.045, 3.881, 10.381], [7.031, 1.068, 12.062], [3.939, 5.173, 5.484], [8.042, 10.459, 7.974], [7.034, 8.044, 7.851], [0.086, 0.824, 7.911], [4.993, 6.322, 7.553], [9.786, 8.22, 6.346], [7.77, 4.099, 6.967], [8.238, 8.802, 10.128], [9.235, 4.966, 9.186], [5.266, 0.046, 9.843], [6.305, 4.276, 6.309], [5.329, 0.082, 6.59], [8.9, 8.866, 16.892], [7.97, 1.132, 6.862], [10.423, 5.112, 8.094], [2.556, 8.365, 11.557], [2.464, 1.6, 20.104], [6.862, 3.746, 19.905], [5.7, 7.099, 24.485], [9.668, 7.106, 20.812], [4.51, 3.54, 20.928], [6.109, 3.241, 16.646], [7.21, 0.452, 20.49], [1.454, 6.702, 19.714], [8.462, 1.847, 22.723], [1.742, 8.844, 24.111], [4.328, 0.096, 23.012], [4.076, 7.28, 17.39], [9.576, 3.597, 23.012], [5.683, 5.344, 20.326], [5.74, 5.342, 22.529], [4.664, 0.132, 20.92], [1.39, 3.851, 19.646], [3.065, 0.69, 17.308], [8.141, 7.093, 24.537], [2.89, 0.095, 24.536], [3.213, 5.346, 22.724], [9.764, 3.484, 20.924], [0.449, 7.097, 24.483], [3.126, 3.2, 17.263], [5.7, 3.595, 24.487], [0.492, 8.843, 22.526], [2.89, 3.595, 24.539], [1.741, 5.345, 24.111], [8.141, 0.094, 24.535], [6.994, 8.844, 24.112], [9.002, 1.647, 15.082], [1.742, 1.843, 24.111], [2.119, 9.136, 19.501], [0.49, 5.346, 22.525], [10.19, 0.059, 20.803], [0.092, 8.758, 19.989], [4.409, 7.118, 20.897], [3.213, 1.846, 22.723], [8.464, 8.844, 22.722], [8.461, 5.346, 22.721], [9.806, 0.127, 14.043], [9.183, 5.468, 18.832], [6.924, 7.028, 20.567], [4.972, 9.042, 18.942], [8.141, 3.597, 24.539], [5.74, 1.837, 22.529], [3.312, 7.298, 19.255], [0.49, 1.836, 22.527], [3.26, 3.408, 19.229], [6.041, 7.527, 15.147], [6.993, 1.843, 24.113], [6.319, 9.192, 20.525], [3.479, 0.096, 19.194], [0.114, 5.277, 20.291], [0.477, 1.912, 20.362], [7.525, 4.332, 17.426], [4.327, 3.596, 23.015], [6.072, 2.006, 20.475], [2.89, 7.095, 24.537], [5.741, 8.843, 22.529], [4.862, 1.816, 18.821], [9.578, 0.096, 23.01], [6.993, 5.345, 24.113], [3.213, 8.845, 22.722], [0.45, 3.597, 24.481], [4.328, 7.097, 23.012], [5.7, 0.096, 24.485], [0.449, 0.095, 24.483], [8.437, 5.038, 15.793], [4.93, 1.656, 16.674], [6.614, 5.886, 18.419], [9.578, 7.096, 23.01], [9.665, 1.618, 17.069], [8.778, 10.426, 17.201], [7.974, 6.802, 14.384], [5.722, 10.321, 16.532], [2.096, 2.069, 16.027], [8.248, 8.869, 19.712], [3.693, 1.829, 15.071], [0.359, 1.253, 18.461], [1.847, 3.698, 14.636], [8.112, 7.076, 19.042], [0.813, 0.731, 15.566], [0.322, 3.09, 16.447], [5.268, 8.443, 16.527], [2.682, 1.895, 12.43], [8.48, 2.666, 17.967], [4.186, 4.412, 12.339], [7.536, 7.998, 17.286], [2.748, 8.604, 13.947], [9.911, 3.619, 14.412], [3.64, 8.92, 15.508], [0.848, 10.41, 12.055], [3.656, 10.043, 13.025], [3.982, 5.295, 19.16], [9.091, 8.746, 15.261], [1.043, 9.055, 14.146], [2.562, 4.832, 13.32]]}, "structure_after_r2SCAN": {"cell_angstrom": [10.5, 10.5, 30.0], "elements": "O O O O Si O O Si O O O Si O O Si O O Si O O O O O O O O O O Si O Si O Si O O Si O Si O O O O Si O Si O O Si O O Si Si Si O O Si O O O O O Si Si O Si Si O Si Si Si O O O O O O O O O O O Hf Hf O Hf Hf O O O O O O O O O O O O O Hf O Hf O Hf O O O Hf O O O O Hf O O O O O Hf O Hf O Hf Hf Hf Hf Hf Hf Hf Hf O O O Hf Hf O O Hf O O O Hf O Hf Nb O Dy O Nb O O O O Nb O O Nb O O O O Nb Dy O O O O O O Nb", "tags": "10111101010011110011001101001001100010001001010101010111000000010100100111211111222121211122212122222212121112221111221211211111212212222222111211111111111111111111111111", "positions_angstrom": [[1.08, 1.827, 10.207], [8.316, 8.392, 5.64], [5.55, 1.232, 12.729], [1.544, 4.961, 11.832], [1.168, 1.595, 11.816], [8.636, 4.814, 12.923], [6.318, 6.711, 5.461], [4.014, 0.956, 12.262], [1.421, 1.264, 5.715], [6.656, 0.643, 10.452], [6.534, 1.057, 6.14], [5.37, 5.598, 6.153], [5.05, 9.062, 10.376], [4.373, 5.043, 9.719], [8.964, 7.625, 11.005], [9.935, 8.324, 17.748], [9.181, 1.003, 5.781], [1.27, 0.757, 9.012], [8.171, 0.198, 12.714], [7.58, 2.615, 12.022], [0.269, 9.429, 5.916], [5.67, 9.144, 5.948], [8.219, 7.486, 12.391], [3.317, 7.435, 9.295], [2.613, 5.385, 7.756], [6.672, 4.93, 11.126], [7.86, 4.992, 8.317], [8.038, 2.604, 7.498], [5.096, 5.244, 11.16], [3.978, 0.631, 5.916], [2.709, 4.539, 6.372], [9.158, 6.336, 10.067], [3.956, 7.954, 10.684], [3.137, 3.019, 6.669], [5.168, 0.045, 8.213], [8.206, 8.943, 8.54], [1.338, 9.751, 9.619], [0.126, 0.5, 6.298], [1.202, 4.577, 5.779], [2.591, 0.856, 8.085], [2.819, 6.627, 13.776], [9.595, 8.329, 7.961], [6.825, 8.054, 6.222], [4.731, 6.815, 11.522], [2.78, 1.459, 6.584], [4.066, 0.867, 10.605], [8.992, 4.563, 5.978], [8.014, 4.104, 11.609], [10.44, 6.802, 5.987], [0.001, 2.085, 12.786], [10.389, 5.257, 6.46], [1.16, 9.132, 11.078], [3.793, 6.082, 8.596], [10.498, 8.107, 11.303], [9.074, 3.857, 10.356], [7.028, 1.109, 11.995], [3.939, 5.173, 5.484], [8.042, 10.459, 7.974], [7.034, 8.044, 7.851], [0.086, 0.824, 7.911], [4.993, 6.322, 7.553], [9.786, 8.22, 6.346], [7.77, 4.099, 6.967], [8.241, 8.808, 10.125], [9.235, 4.966, 9.186], [5.264, 0.076, 9.832], [6.305, 4.276, 6.309], [5.329, 0.082, 6.59], [8.859, 8.97, 16.658], [7.97, 1.132, 6.862], [10.423, 5.112, 8.094], [2.573, 8.378, 11.518], [2.374, 1.711, 19.78], [6.825, 3.806, 19.527], [5.644, 7.225, 24.131], [9.643, 7.26, 20.439], [4.479, 3.637, 20.577], [6.315, 3.155, 16.504], [7.101, 0.513, 20.18], [1.464, 6.724, 19.34], [8.407, 1.974, 22.369], [1.687, 8.97, 23.757], [4.273, 0.222, 22.658], [4.147, 7.229, 17.099], [9.52, 3.724, 22.658], [5.638, 5.434, 19.988], [5.685, 5.468, 22.175], [4.569, 0.221, 20.565], [1.301, 3.909, 19.235], [3.038, 0.794, 16.965], [8.086, 7.22, 24.184], [2.834, 0.221, 24.182], [3.158, 5.472, 22.37], [9.723, 3.618, 20.596], [0.393, 7.223, 24.129], [3.173, 3.297, 16.921], [5.644, 3.721, 24.133], [0.436, 8.97, 22.172], [2.834, 3.721, 24.185], [1.686, 5.471, 23.757], [8.085, 0.221, 24.182], [6.939, 8.97, 23.759], [9.046, 1.632, 14.969], [1.687, 1.969, 23.758], [2.064, 9.202, 19.212], [0.435, 5.472, 22.171], [10.045, 0.201, 20.518], [0.049, 8.96, 19.665], [4.406, 7.265, 20.527], [3.157, 1.973, 22.369], [8.409, 8.971, 22.368], [8.406, 5.472, 22.367], [9.843, 0.107, 13.856], [9.178, 5.558, 18.538], [6.897, 7.106, 20.286], [4.878, 9.154, 18.553], [8.085, 3.723, 24.185], [5.685, 1.963, 22.176], [3.278, 7.379, 18.897], [0.434, 1.962, 22.173], [3.199, 3.501, 18.877], [5.981, 7.625, 14.847], [6.937, 1.97, 23.76], [6.201, 9.254, 20.168], [3.368, 0.2, 18.863], [0.12, 5.393, 19.961], [0.38, 2.026, 19.999], [7.638, 4.305, 17.374], [4.272, 3.723, 22.662], [5.996, 2.074, 20.134], [2.834, 7.221, 24.183], [5.685, 8.969, 22.175], [4.778, 1.883, 18.503], [9.523, 0.222, 22.656], [6.937, 5.471, 23.76], [3.157, 8.971, 22.368], [0.394, 3.723, 24.127], [4.272, 7.223, 22.659], [5.645, 0.222, 24.131], [0.393, 0.222, 24.129], [8.499, 5.014, 15.702], [4.972, 1.73, 16.37], [6.622, 5.943, 18.137], [9.523, 7.222, 22.656], [9.716, 1.578, 16.899], [8.617, 10.501, 17.013], [7.956, 6.818, 14.344], [5.699, 10.386, 16.224], [2.134, 2.128, 15.694], [8.115, 8.973, 19.334], [3.78, 1.998, 14.757], [0.395, 0.945, 18.211], [1.708, 3.742, 14.346], [8.087, 7.162, 18.771], [0.888, 0.753, 15.231], [0.417, 3.038, 16.318], [5.233, 8.508, 16.263], [2.669, 1.94, 12.358], [8.785, 2.728, 17.965], [4.383, 4.378, 12.332], [7.558, 7.983, 16.939], [2.725, 8.565, 13.837], [9.858, 3.622, 14.338], [3.519, 8.966, 15.44], [0.841, 10.458, 12.018], [3.604, 10.077, 12.987], [3.936, 5.376, 18.867], [9.112, 8.874, 15.046], [1.002, 8.93, 13.968], [2.67, 4.83, 13.118]]}, "notes_on_the_results": {"known_limit": "Where our DFT code holds a lanthanide's 4f shell in the core, it uses pslibrary's PAW files with an added f projector. That projector was set by agreement with VASP, so a repeat in VASP isn't wholly independent. "}, "run_times": ["melt and quench of 2 cells with the learned potential PET-MAD, 64 runs (170 atoms): 2,602 to 6,623 s each on 4 vCPUs (AMD EPYC, Intel Xeon).", "r²SCAN relaxation in our DFT code, 128 runs (170 atoms): 112 to 731 s each on 16 vCPUs (AMD EPYC, Intel Xeon).", "HSE06 single point in our DFT code, 4 runs (170 atoms): 587 to 910 s each on 16 vCPUs (AMD EPYC, Intel Xeon)."]}